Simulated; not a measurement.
{"formula": "GeSeS", "space_group": "Pmm2", "property": "Raman spectrum", "method": {"name": "harmonic modes at Γ, from force constants by displacements in r²SCAN+rVV10, and Born charges and Raman tensors by perturbation theory in r²SCAN, with Placzek's formula for a powder's areas at 532 nm and 300 K, off resonance", "program": "The DFT code, with our own scripts for the modes, their symmetries and their areas", "known_error": "In our tests on 40 insulators, half of 110 measured Raman lines were met within 1.4%, and nine in ten within 7%."}, "notes": ["Strongest means of largest area. Widths aren't calculated, and a narrow line may stand taller.", "Only a few kinds of bond are examined in naming a mode's motion, so it may also stretch others.", "Stability away from Γ wasn't calculated."], "caution": "Some of these results are doubtful; see the notes after them.", "values": {"lines_allowed_by_symmetry": 6, "strongest_line_cm-1": null, "strongest_line_percent_of_area": null, "strongest_line_efficiency_1e-9_per_cm_per_sr": null, "total_efficiency_1e-9_per_cm_per_sr": null, "lines": [{"frequency_cm-1": 80, "symmetry": "B1", "area_percent_of_strongest": null, "kinetic_energy_and_motion": "Se 57%, Ge 31%"}, {"frequency_cm-1": 119, "symmetry": "B2", "area_percent_of_strongest": null, "kinetic_energy_and_motion": "S 83%"}, {"frequency_cm-1": 243, "symmetry": "B2", "area_percent_of_strongest": null, "kinetic_energy_and_motion": "Ge 52%, Se 48%; stretches Ge–Se"}, {"frequency_cm-1": 264, "symmetry": "A1", "area_percent_of_strongest": null, "kinetic_energy_and_motion": "Se 53%, S 31%, Ge 15%; stretches Ge–Se"}, {"frequency_cm-1": 313, "symmetry": "B1", "area_percent_of_strongest": null, "kinetic_energy_and_motion": "S 71%, Ge 29%; stretches Ge–S"}, {"frequency_cm-1": 416, "symmetry": "A1", "area_percent_of_strongest": null, "kinetic_energy_and_motion": "S 51%, Ge 45%; stretches Ge–S"}], "optical_modes_by_where_symmetry_allows_them": {"Raman and infrared": "2A1 + 2B1 + 2B2"}, "mean_electronic_permittivity": null}, "structure": {"cell": {"a": 3.516, "b": 3.622, "c": 5.722}, "sites": [["Ge", "1a", 0, 0, 0], ["Se", "1b", 0, 0.5, 0.265], ["S", "1c", 0.5, 0, 0.7539]], "relaxed_in": "r²SCAN+rVV10", "starting_structure": "a calculated one from the Alexandria database"}, "ground_state": {"method": "r²SCAN+rVV10", "program": "dft", "energy_above_hull_meV_per_atom": 50, "magnetic_order": "none"}, "notes_on_the_results": {"notes": ["In r²SCAN+rVV10 the crystal has almost no gap, so any laser would be in resonance.", "In r²SCAN+rVV10 the least direct gap is only 0.27 eV, under our limit of 0.3 eV, below which the response to a field may not be converged.", "In r²SCAN+rVV10 the least direct gap is only 0.27 eV, under our limit of 0.7 eV, below which a response of third order depends strongly on the gap, and may not be converged. So the lines' areas, the permittivity and any longitudinal frequency are unsettled, and nothing that rests on them counts as a value.", "By the unsettled areas, the line of largest area, at 264 cm⁻¹ and of symmetry A1, has an efficiency of 5406 × 10⁻⁹ per cm and steradian, and 68% of the area of all the transverse lines. Together, they have 7988 × 10⁻⁹ per cm and steradian.", "In the vibration at 264 cm⁻¹, with the largest move of an atom taken as 0.1 Å, the first-order changes of length include +0.03 Å for Ge–S (2.25 Å long) and +0.08 Å for Ge–Se (2.36 Å long).", "With a least direct gap of only 0.27 eV in r²SCAN+rVV10, the Raman strengths are rough, and in our test a gap of 1.2 eV gave ZnO the wrong strongest line. They grow fast as a gap narrows, so any error in the gap shows in them, and a laser of 2.33 eV that is near the real gap, or above it, gives other strengths, by resonance.", "Polar modes are given at their transverse frequencies, with only the Raman area that is scattered within about 15 cm⁻¹ of those. Their longitudinal and oblique waves scatter at other frequencies, up to 425 cm⁻¹, and are left out of the lines, the total and the shares.", "The remaining notes are on the crystal's structure and ground state.", "The crystal's relaxation began in space group P1 with 3 atoms in the primitive cell, and ended within 0.03 Å of the higher symmetry of space group Pmm2.", "In r²SCAN+rVV10, a gap as narrow as this crystal's is often half the real one, or less."]}, "run_times": {"this_property": ["r²SCAN+rVV10 finite-difference Γ-point phonons with their ground state (3 atoms, 480 k-points): 30 s on 16 vCPUs (AMD EPYC).", "r²SCAN DFPT permittivity and Born charges with their ground state (3 atoms, 480 k-points, further k-points of its own for the field's response): 41 s on 16 vCPUs (AMD EPYC).", "r²SCAN DFPT Raman tensors and χ⁽²⁾ with their ground state (3 atoms, 196 k-points, 1,152-point k-mesh for the density and further k-points of its own for the field's response): 4.8 min on 16 vCPUs (AMD EPYC).", "Together these used 95 vCPU-minutes."]}}